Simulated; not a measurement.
{"formula": "V4NiGeC2", "space_group": "P-6m2", "property": "electric field gradients and quadrupole couplings", "method": {"name": "r²SCAN", "program": "our DFT code", "known_error": "In our tests on 74 crystals, 83 quadrupole couplings of various elements lay typically 10% from the measured ones, and within 25% four times in five, though small ones can be far off."}, "notes": ["The gradients are for atoms at rest. Vzz is the tensor's principal value of largest size. A coupling is the size of eQVzz/h, for the isotope's tabulated quadrupole moment Q (Stone, IAEA, INDC(NDS)-0833, 2021). A site's number counts its element's sites in the structure's order.", "The gradient at Ni is less sure than the known error says. In our repeats of gradients over 0.3 × 10²¹ V/m² that passed our other checks, our DFT code's and VASP's sizes differed by over a quarter at 17 of 48 sites of Ni and 12 of 44 of Ir, against 4% of all others."], "caution": "Some of these results are doubtful; see the notes after them.", "values": {"sites": {"V1": {"Vzz_1e21_V_per_m2": 0.64, "asymmetry": 0.0, "Vzz_axis": "along c", "isotope": "51V", "quadrupole_coupling_size_MHz": 0.8, "highest_NQR_line_MHz": 0.171}, "V2": {"Vzz_1e21_V_per_m2": 1.64, "asymmetry": 0.0, "Vzz_axis": "along c", "isotope": "51V", "quadrupole_coupling_size_MHz": 2.06, "highest_NQR_line_MHz": 0.441}, "Ni": {"Vzz_1e21_V_per_m2": -0.46, "asymmetry": 0.0, "isotope": "61Ni", "quadrupole_coupling_size_MHz": 1.81, "highest_NQR_line_MHz": 0.903}, "Ge": {"Vzz_1e21_V_per_m2": -19.2, "asymmetry": 0.0, "isotope": "73Ge", "quadrupole_coupling_size_MHz": 90.8, "highest_NQR_line_MHz": 15.1}, "C": {"Vzz_1e21_V_per_m2": -0.01}}}, "structure": {"cell": {"a": 2.917, "c": 12.214}, "sites": [["V", "2g", 0, 0, 0.3362], ["V", "2h", "1/3", "2/3", 0.1557], ["Ni", "1a", 0, 0, 0], ["Ge", "1d", "1/3", "2/3", 0.5], ["C", "2i", "2/3", "1/3", 0.2447]], "relaxed_in": "r²SCAN", "starting_structure": "a calculated one from the Open Quantum Materials Database"}, "ground_state": {"method": "r²SCAN", "program": "our DFT code", "energy_above_hull_meV_per_atom": 108, "magnetic_order": "none"}, "notes_on_the_results": {"notes": ["By Löwdin's projections, V1's d orbitals hold 3.97 electrons, and dxy + dx²−y² − (dxz + dyz)/2 − dz² is −0.04, with z along the axis of Vzz; V2's d orbitals hold 3.89 electrons, and dxy + dx²−y² − (dxz + dyz)/2 − dz² is +0.09, with z along the axis of Vzz. These counts move charge from anions to cations, so they compare only between sites with like neighbours, and to about 0.03 electron. A positive imbalance makes Vzz more positive, but uneven p orbitals, which aren't counted, often outweigh it.", "At Ni, Ge and C, a coarser mesh of k-points may change the gradient by up to a quarter, or by 0.04 × 10²¹ V/m² where it is small.", "At C the asymmetry comes out as 0.00. Only Vzz is given as a value, and it shows only that the gradient is near zero, since in a metal so small a one may be mostly the k-mesh's noise."]}, "run_times": {"this_property": ["Our DFT code, r²SCAN single point with electric field gradients (8 atoms, 5,488 k-points): 20 s on 16 vCPUs (AMD EPYC).", "Our DFT code, r²SCAN single point with electric field gradients (8 atoms, 2,904 k-points): 60 s on 4 vCPUs (Intel Xeon).", "Our DFT code, r²SCAN single point (8 atoms, 1,156 k-points): 35 s on 4 vCPUs (AMD EPYC).", "Together these used 12 vCPU-minutes."]}}